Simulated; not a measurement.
{"formula": "Ba2ZnHfSe5", "space_group": "Cmc2_1", "property": "spin–orbit splittings at the band edges", "method": {"name": "r²SCAN with spin–orbit coupling", "program": "dft", "known_error": "In our tests on 11 semiconductors with no atom heavier than tellurium, r²SCAN's split-off energies were typically 5% under the measured ones (in Carrier and Wei, arXiv:cond-mat/0403409), while its gaps are usually too narrow, and its spin splittings have had only one test against measurement (Sakano et al., arXiv:1205.3005)."}, "notes": ["The bands, and so the gap, were made self-consistent with spin–orbit coupling, with no atom moved.", "Coordinates of k are in the reciprocal axes of the conventional cell."], "caution": "The crystal's structure or ground state is in some doubt; see the notes after the results.", "values": {"r²SCAN_gap_without_the_coupling_eV": 1.01, "r²SCAN_gap_with_the_coupling_eV": 0.91, "valence_top_at": "Γ", "conduction_bottom_at": "zone-boundary point k = (0, 1, 0)", "valence_split_off_energy_eV": 0.32, "valence_spin_splitting_meV": 0, "valence_spin_splitting_coefficient_α_eV_Å": 0.09, "conduction_spin_splitting_meV": 0, "conduction_spin_splitting_coefficient_α_eV_Å": "under 0.05"}, "structure": {"cell": {"a": 4.105, "b": 18.582, "c": 13.037}, "sites": [["Ba", "4a", 0, 0.1139, 0], ["Ba", "4a", 0, 0.1268, 0.3773], ["Zn", "4a", 0, 0.4418, 0.2464], ["Hf", "4a", 0, 0.2077, 0.6736], ["Se", "4a", 0, 0.0614, 0.6432], ["Se", "4a", 0, 0.2886, 0.0381], ["Se", "4a", 0, 0.305, 0.3138], ["Se", "4a", 0, 0.3469, 0.6855], ["Se", "4a", 0, 0.4995, 0.4084]], "relaxed_in": "r²SCAN+rVV10", "starting_structure": "a calculated one from the Alexandria database"}, "ground_state": {"method": "r²SCAN+rVV10", "program": "dft", "energy_above_hull_meV_per_atom": 29, "magnetic_order": "none"}, "notes_on_the_results": {"notes": ["Without the coupling, the valence edge at Γ has three levels within 97 meV. With it, the second pair of levels there lies 55 meV lower than the first, and the third 359 meV lower. That fits one threefold level which the crystal field has split, with a split-off energy of 324 meV, though the levels' orbitals weren't examined.", "Without the coupling, the conduction edge isn't a threefold level that lies clear of the other bands, so it gets no split-off energy.", "Spins at the valence edge: the band's two branches lie within 1 meV of each other. Near Γ they part by 2αk, with a linear coefficient α of 0.09 eV Å along [1 0 0], under 0.05 along [0 1 0], and next to nothing at right angles to both. The spins keep mostly to one axis, along [0 1 0]. Their component along it makes up 92% of their squared length, with each direction of k weighted by its splitting squared. But the spin–orbit field that splits the branches keeps less to one axis than the spins do, since they follow it more fully along some axes than along others. The field's share, which is the largest α² over the sum of α² along α's three principal axes, is 84%, and counts as the overall share. Rashba's pattern makes up 22% of the spins' squared length, with the same weights.", "Spins at the conduction edge: the band's two branches lie within 1 meV of each other. Near the zone-boundary point k = (0, 1, 0) they have no splitting that is linear in k, or one with a coefficient under 0.05 eV Å. The fit gives about 0.027, which is too small to be resolved here.", "The remaining notes are on the crystal's structure and ground state.", "At its size, the gap in r²SCAN+rVV10 is typically 20 to 40% too narrow, by our tests, and can be under half the real one."]}, "run_times": {"this_property": ["r²SCAN single point, 2 runs (18 atoms): 23 s (20 k-points) and 50 s (80 k-points) on 4 vCPUs (AMD EPYC).", "r²SCAN single point with band energies (18 atoms, 20 k-points, bands at 48 k-points): 21 s on 16 vCPUs (AMD EPYC).", "r²SCAN single point with band energies (18 atoms, 20 k-points, bands at 8 k-points): 25 s on 4 vCPUs (AMD EPYC).", "r²SCAN+SOC single point with band energies (18 atoms, 20 k-points, with a search for the band edges over many further k-points): 1.9 min on 16 vCPUs (AMD EPYC).", "Together these used 42 vCPU-minutes."]}}